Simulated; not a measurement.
{"series": "Core levels of the products of the adsorption of chlorinating gases on bare Ir(111)", "what_changes": "the gas", "about": "These values are gathered from the members' own records, and the series may have further members that aren't given here. A pair of members is compared in the methods that have both. The methods disagree on it if two put it in opposite orders, each by more than any stated margin, and it's otherwise too close to tell if one is within that margin. Signs are counted likewise. A percentage is null where the mean size is within the margin. Agreement between methods doesn't show that they're right.", "quantities": [{"quantity": "Cl 2p3/2 binding energy from the Fermi level, in eV", "methods_and_checks": ["Plane-wave PAW DFT in VASP 6.6.1, as the difference of total energies with and without a core hole, corrected on a surface for the hole's periodic images. Each functional takes the same structure, which r²SCAN+rVV10 in our DFT code relaxed, mostly from a learned potential's proposal. Each element's binding energies are tied to one measured line, so the functionals' agreement on their size shows little, and it's their changes between members that test them. The runs have a frozen core, and on our test molecules r²SCAN's 2p shifts of Al, Si, P and S were on average 6 to 7% larger than all-electron PySCF's, by up to 0.6 eV, and some metals' were off by as large a share or more. A small shift whose initial- and final-state parts nearly cancel can be off by a larger one. A member with unlike atoms of an element gives the sort that its note names. Unless the quantity names an element, that atom can be of another element from one member to the next, as the one that binds comes first. Outside metals each face has its own zero, its vacuum level, so a change of binding energy between faces includes that of their potentials, and spectra wouldn't show it as it stands. Members can differ in their site and coverage, and their own records have the known errors."], "members": [{"member": "HCl", "note": "2p3/2 of Cl, bonded to 3 Ir of the surface", "r²SCAN": 198.8, "RPBE": 198.89, "PBEsol": 198.94}, {"member": "Cl2", "note": "2p3/2 of Cl, bonded to 3 Ir of the surface", "r²SCAN": 198.79, "RPBE": 198.88, "PBEsol": 198.92}, {"member": "BCl3", "note": "2p3/2 of Cl, bonded to 3 Ir of the surface; its sort is unchecked against measurements", "r²SCAN": 198.74, "RPBE": 198.83, "PBEsol": 198.88}, {"member": "SOCl2", "note": "2p3/2 of Cl, bonded to 3 Ir of the surface", "r²SCAN": 198.69, "RPBE": 198.78, "PBEsol": 198.83}], "agreement": {"margin": 0.1, "all methods": {"on_each_member's_sign": {"agree": 4, "disagree": 0}, "on_each_pair's_order": {"agree": 1, "disagree": 0, "too_close_to_tell": 5}}, "RPBE against r²SCAN": {"on_each_member's_sign": {"agree": 4, "disagree": 0}, "on_each_pair's_order": {"agree": 1, "disagree": 0, "too_close_to_tell": 5}, "mean_difference": 0.09, "mean_absolute_difference_as_percent_of_the_mean_size": 0.0, "mean_absolute_difference_in_changes_between_members_as_percent_of_their_mean_size": null}, "PBEsol against r²SCAN": {"on_each_member's_sign": {"agree": 4, "disagree": 0}, "on_each_pair's_order": {"agree": 1, "disagree": 0, "too_close_to_tell": 5}, "mean_difference": 0.137, "mean_absolute_difference_as_percent_of_the_mean_size": 0.1, "mean_absolute_difference_in_changes_between_members_as_percent_of_their_mean_size": null}}}, {"quantity": "shift of the named atom's line from the free molecule's, in eV", "methods_and_checks": ["Plane-wave PAW DFT in VASP 6.6.1, as the difference of total energies with and without a core hole, corrected on a surface for the hole's periodic images. Each functional takes the same structure, which r²SCAN+rVV10 in our DFT code relaxed, mostly from a learned potential's proposal. Each element's binding energies are tied to one measured line, so the functionals' agreement on their size shows little, and it's their changes between members that test them. The runs have a frozen core, and on our test molecules r²SCAN's 2p shifts of Al, Si, P and S were on average 6 to 7% larger than all-electron PySCF's, by up to 0.6 eV, and some metals' were off by as large a share or more. A small shift whose initial- and final-state parts nearly cancel can be off by a larger one. A member with unlike atoms of an element gives the sort that its note names. Unless the quantity names an element, that atom can be of another element from one member to the next, as the one that binds comes first. Outside metals each face has its own zero, its vacuum level, so a change of binding energy between faces includes that of their potentials, and spectra wouldn't show it as it stands. Members can differ in their site and coverage, and their own records have the known errors."], "members": [{"member": "HCl", "note": "2p3/2 of Cl, bonded to 3 Ir of the surface; counted from free HCl's Cl bonded to H", "r²SCAN": -3.03, "RPBE": -3.15, "PBEsol": -2.81}, {"member": "Cl2", "note": "2p3/2 of Cl, bonded to 3 Ir of the surface; counted from free Cl2's Cl bonded to Cl", "r²SCAN": -3.57, "RPBE": -3.6, "PBEsol": -3.34}, {"member": "BCl3", "note": "1s of B in BCl2, bonded to 2 Cl, and to Ir of the surface; counted from free BCl3's B bonded to 3 Cl; its sort is unchecked against measurements", "r²SCAN": -3.94, "RPBE": -3.9, "PBEsol": -3.61}, {"member": "SOCl2", "note": "2p3/2 of Cl, bonded to 3 Ir of the surface; counted from free SOCl2's Cl bonded to S", "r²SCAN": -2.17, "RPBE": -2.19, "PBEsol": -1.95}], "agreement": {"margin": 0.1, "all methods": {"on_each_member's_sign": {"agree": 4, "disagree": 0}, "on_each_pair's_order": {"agree": 6, "disagree": 0}}, "RPBE against r²SCAN": {"on_each_member's_sign": {"agree": 4, "disagree": 0}, "on_each_pair's_order": {"agree": 6, "disagree": 0}, "mean_difference": -0.0325, "mean_absolute_difference_as_percent_of_the_mean_size": 1.7, "mean_absolute_difference_in_changes_between_members_as_percent_of_their_mean_size": 8.4}, "PBEsol against r²SCAN": {"on_each_member's_sign": {"agree": 4, "disagree": 0}, "on_each_pair's_order": {"agree": 6, "disagree": 0}, "mean_difference": 0.25, "mean_absolute_difference_as_percent_of_the_mean_size": 7.9, "mean_absolute_difference_in_changes_between_members_as_percent_of_their_mean_size": 5.8}}}, {"quantity": "shift from the substrate's own line, of a surface atom that the species has changed, in eV", "methods_and_checks": ["Plane-wave PAW DFT in VASP 6.6.1, as the difference of total energies with and without a core hole, corrected on a surface for the hole's periodic images. Each functional takes the same structure, which r²SCAN+rVV10 in our DFT code relaxed, mostly from a learned potential's proposal. Each element's binding energies are tied to one measured line, so the functionals' agreement on their size shows little, and it's their changes between members that test them. The runs have a frozen core, and on our test molecules r²SCAN's 2p shifts of Al, Si, P and S were on average 6 to 7% larger than all-electron PySCF's, by up to 0.6 eV, and some metals' were off by as large a share or more. A small shift whose initial- and final-state parts nearly cancel can be off by a larger one. A member with unlike atoms of an element gives the sort that its note names. Unless the quantity names an element, that atom can be of another element from one member to the next, as the one that binds comes first. Outside metals each face has its own zero, its vacuum level, so a change of binding energy between faces includes that of their potentials, and spectra wouldn't show it as it stands. Members can differ in their site and coverage, and their own records have the known errors."], "members": [{"member": "HCl", "note": "4f7/2 of surface Ir bonded to 9 Ir, and to Cl of the species", "r²SCAN": -0.36, "RPBE": -0.36, "PBEsol": -0.34}, {"member": "Cl2", "note": "4f7/2 of surface Ir bonded to 9 Ir, and to Cl of the species", "r²SCAN": -0.35, "RPBE": -0.35, "PBEsol": -0.33}, {"member": "BCl3", "note": "4f7/2 of surface Ir bonded to 9 Ir, and to B of the species; its sort is unchecked against measurements", "r²SCAN": -0.23, "RPBE": -0.24, "PBEsol": -0.26}, {"member": "SOCl2", "note": "4f7/2 of surface Ir bonded to 9 Ir, and to O of the species", "r²SCAN": -0.14, "RPBE": -0.13, "PBEsol": -0.13}], "agreement": {"margin": 0.1, "all methods": {"on_each_member's_sign": {"agree": 4, "disagree": 0}, "on_each_pair's_order": {"agree": 2, "disagree": 0, "too_close_to_tell": 4}}, "RPBE against r²SCAN": {"on_each_member's_sign": {"agree": 4, "disagree": 0}, "on_each_pair's_order": {"agree": 4, "disagree": 0, "too_close_to_tell": 2}, "mean_difference": 0.0, "mean_absolute_difference_as_percent_of_the_mean_size": 1.9, "mean_absolute_difference_in_changes_between_members_as_percent_of_their_mean_size": 7.7}, "PBEsol against r²SCAN": {"on_each_member's_sign": {"agree": 4, "disagree": 0}, "on_each_pair's_order": {"agree": 2, "disagree": 0, "too_close_to_tell": 4}, "mean_difference": 0.005, "mean_absolute_difference_as_percent_of_the_mean_size": 7.4, "mean_absolute_difference_in_changes_between_members_as_percent_of_their_mean_size": 20.5}}}]}